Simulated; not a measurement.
{"formula": "GaS", "space_group": "R-3m", "property": "Bader charges", "method": {"name": "r²SCAN+rVV10, with Bader's analysis of the density", "program": "our DFT code", "known_error": "In our tests on over 100 crystals, our DFT code's and VASP's mean charges of an element differed by 0.01 e in the median, and by about 0.3 e at most, in perchlorates, where our DFT code's match a calculation with all the electrons."}, "notes": ["A Bader charge is not an oxidation state: in a salt it's usually smaller, and in an alloy it also counts how the atoms share the space.", "Our own script averages the atoms' charges, and gives any maximum of the density on a bond between two like atoms of a non-metal or metalloid to those atoms.", "The remaining notes are on the crystal's structure and ground state.", "A real form can lie above another if it is made at high pressure or temperature. DFT can also misrank two forms, as r²SCAN puts rutile above anatase, and hcp Co above bcc.", "The gap in r²SCAN+rVV10 is typically 20 to 30% too narrow, by our tests."], "structure": {"cell": {"a": 3.588, "c": 23.256}, "sites": [["Ga", "6c", 0, 0, 0.0523], ["S", "6c", 0, 0, 0.2351]], "relaxed_in": "r²SCAN+rVV10", "starting_structure": "a calculated one from the Materials Project"}, "values": {"mean_charges_e": {"Ga": 0.88, "S": -0.88}, "mean_basin_volumes_Å3": {"Ga": 15.5, "S": 27.7}}, "ground_state": {"method": "r²SCAN+rVV10", "program": "our DFT code", "energy_above_hull_meV_per_atom": 6, "magnetic_order": "none"}, "notes_on_the_results": {"notes": ["The remaining notes are on the crystal's structure and ground state.", "The crystal lies 6 meV per atom above another structure of this formula, a measured one (COD 9008966) in space group P6_3/mmc."]}, "run_times": {"this_property": ["Our DFT code, r²SCAN+rVV10 single point with Bader charges (4 atoms, 512 k-points): 10 s on 4 vCPUs (AMD EPYC)."]}}